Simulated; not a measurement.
{"formula": "Hf3Zr2Pt2", "space_group": "C2/m", "property": "Bader charges", "method": {"name": "r²SCAN, with Bader's analysis of the density", "program": "our DFT code", "known_error": "In our tests on over 100 crystals, our DFT code's and VASP's mean charges of an element differed by 0.01 e in the median, and by about 0.3 e at most, in perchlorates, where our DFT code's match a calculation with all the electrons."}, "notes": ["Sites are numbered by element in the order of the structure's list, and are given only where an element's atoms differ by 0.05 e or more.", "A Bader charge is not an oxidation state: in a salt it's usually smaller, and in an alloy it also counts how the atoms share the space.", "Our own script averages the atoms' charges, and gives any maximum of the density on a bond between two like atoms of a non-metal or metalloid to those atoms.", "Electrons between the atoms, as in an electride, count as an atom's unless the density has a maximum there.", "The values leave out spin–orbit coupling."], "values": {"mean_charges_e": {"Hf": 0.94, "Zr": 1.09, "Pt": -2.5}, "charges_of_unlike_sites_e": {"Hf1": 1.07, "Hf2": 0.87}, "mean_basin_volumes_Å3": {"Hf": 18.5, "Zr": 18.1, "Pt": 27.6}}, "structure": {"cell": {"a": 11.429, "b": 3.4, "c": 8.332, "beta": 114.71}, "sites": [["Hf", "2a", 0, 0, 0], ["Hf", "4i", 0.1119, 0, 0.4478], ["Zr", "4i", 0.3471, 0, 0.1815], ["Pt", "4i", 0.335, 0, 0.766]], "relaxed_in": "r²SCAN", "starting_structure": "a calculated one from the Alexandria database"}, "ground_state": {"method": "r²SCAN", "program": "our DFT code", "energy_above_hull_meV_per_atom": 52, "magnetic_order": "none"}, "run_times": {"this_property": ["Our DFT code, r²SCAN single point with Bader charges (7 atoms, 735 k-points): 16 s on 16 vCPUs (AMD EPYC)."]}}